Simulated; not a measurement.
{"formula": "LuOsB2", "space_group": "Pnma", "property": "Mössbauer parameters", "of": {"nucleus": "189Os"}, "method": {"name": "r²SCAN", "program": "dft", "known_error": "These runs use's own PAW data, which differ from the ground state's."}, "notes": ["The parameters are for atoms at rest. Velocities are for the γ ray of 36.2 keV. The coupling is eQVzz, for the ground level's tabulated quadrupole moment Q of +860 mb (Stone, IAEA, INDC(NDS)-0833, 2021).", "The isomer shift is against a source of ¹⁸⁹Ir, from the density at the nucleus by a straight line that is fitted to the measured shifts of 5 sites. So few sites, none of them in an alloy, make the known error itself unsure, and three of them are complex ions, which we calculated in salts of our own choice. We haven't compared this nucleus's calculated couplings with measured ones.", "Spin–orbit coupling is left out, which can move the gradients at and beside Lu and Os. In our tests it moved some heavy elements' by next to nothing, and Bi's in Bi₂Se₃ by over half."], "values": {"sites": {"Os": {"isomer_shift_mm_per_s": -0.07, "quadrupole_coupling_mm_per_s": 12.06, "Vzz_1e21_V_per_m2": 16.9, "asymmetry": 0.68, "Vzz_axis": "at 84° to its shortest bond (to B)"}}}, "structure": {"cell": {"a": 5.778, "b": 5.244, "c": 6.282}, "sites": [["Lu", "4c", 0.01, 0.25, 0.1676], ["Os", "4c", 0.1769, 0.25, 0.6801], ["B", "8d", 0.1413, 0.5814, 0.4627]], "relaxed_in": "r²SCAN", "starting_structure": "a calculated one from the Materials Project"}, "ground_state": {"method": "r²SCAN", "program": "dft", "energy_above_hull_meV_per_atom": 0, "magnetic_order": "none"}, "notes_on_the_results": {"notes": ["By Löwdin's projections in the DFT code, Os's d orbitals hold 6.80 electrons, and dxy + dx²−y² − (dxz + dyz)/2 − dz² is −0.19, with z along the axis of Vzz. These counts move charge from anions to cations, so they compare only between sites with like neighbours, and to about 0.03 electron. A positive imbalance makes Vzz more positive, but uneven p orbitals, which aren't counted, often outweigh it."]}, "run_times": {"this_property": ["r²SCAN single point with electric field gradients (16 atoms, 1,008 k-points): 2.3 min on 4 vCPUs (Intel Xeon).", "r²SCAN single point with electric field gradients on a coarser k-mesh as a check (16 atoms, 490 k-points): 92 s on 4 vCPUs (Intel Xeon).", "r²SCAN single point (16 atoms, 490 k-points): 20 s on 16 vCPUs (AMD EPYC).", "Together these used 21 vCPU-minutes."]}}